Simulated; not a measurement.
{"formula": "FeBe12", "space_group": "I4/mmm", "property": "relaxed structure and formation energy", "method": {"name": "r²SCAN", "program": "dft", "known_error": "On magnetic metals in our tests, it missed measured formation enthalpies by 0.08 eV per atom and volumes by 2% on average. Its competing phases and elements may have used one too. Put on one zero, their energies agreed within 0.13 meV per atom in nine of ten, but about one magnetic run in fifty ended in another state."}, "notes": ["A learned potential took the relaxation's first steps, and DFT finished it. No distortion of lower symmetry was looked for, except any that an order of spins or orbitals brings, so the crystal may be unstable against one.", "The hull is built from a list of measured and predicted phases of these elements, in the same method. Most of those were relaxed by a learned potential and then loosely by DFT, which in a few left the potential's cell as it was.", "In our tests the cohesive energies of 22 transition metals missed by 0.4 eV per atom on average, and a compound carries its elements' errors in proportion.", "The states at the Fermi level are averaged over about 0.1 eV.", "A label such as Be1 counts that element's sites, in the structure's order.", "The formation energy is relative to ferromagnetic bcc Fe and hcp Be.", "Our list of phases has no other structure of this formula, so none was compared.", "r²SCAN puts the magnetic metals Cr, Fe and Co too low in energy beside many of their compounds, so one that has been made can seem unstable, most of all where that element is among its competing phases. In our tests, the formation energies of CoSb, Co₂P, Zr₂Co, HfCo₂, FeGe, FeSi and Cr₃Si lay about 0.1 to 0.2 eV per atom above measured ones, but those of Pt's alloys with Cr or Fe (CrPt₃, FePt, FePt₃ and Fe₃Pt) lay about as far below.", "A non-collinear magnetic order, of which none was calculated, may be lower.", "r²SCAN can give a metal moments that are too large, or that the real one lacks, and can choose the wrong order."], "structure": {"cell": {"a": 7.181, "c": 4.101}, "sites": [["Fe", "2a", 0, 0, 0], ["Be", "8f", 0.25, 0.25, 0.25], ["Be", "8i", 0.3457, 0, 0], ["Be", "8j", 0.2877, 0.5, 0]], "relaxed_in": "r²SCAN", "before_relaxation": {"source": "a calculated one from the Materials Project", "space_group": "I4/mmm", "cell": {"a": 7.17, "c": 4.124}, "sites": [["Fe", "2a", 0, 0, 0], ["Be", "8f", 0.25, 0.25, 0.25], ["Be", "8i", 0.3467, 0, 0], ["Be", "8j", 0.2865, 0.5, 0]]}}, "values": {"formation_energy_eV_per_atom": -0.009, "energy_above_hull_meV_per_atom": 45, "cohesive_energy_eV_per_atom": 3.87, "band_gap_eV": 0.0, "states_at_fermi_level_per_eV_per_atom": 0.2, "unenhanced_sommerfeld_coefficient_mJ_per_K2_per_mol_of_atoms": 0.47, "density_g_per_cm3": 2.58, "volume_Å3_per_atom": 8.13, "magnetic_order": "antiferromagnetic", "kind_of_order_is_decided_in_this_method": true, "net_moment_μB_per_formula_unit": 0.0, "dimensions_of_bonding": 3, "is_polar": false, "nearest_neighbours_Å": {"Be–Be": 2.05, "Fe–Be": 2.48}, "neighbours": {"Fe": "20 Be (4 at 2.48, 8 at 2.56 and 8 at 2.74 Å)", "Be1": "10 Be (2 at 2.05, 4 at 2.08 and 4 at 2.18 Å) and 2 Fe at 2.74 Å [icosahedron]", "Be2": "13 Be at 2.18 to 2.58 Å and 1 Fe at 2.48 Å", "Be3": "10 Be at 2.08 to 2.34 Å and 2 Fe at 2.56 Å [distorted icosahedron]"}, "lowest_mixture_of_other_formulas": [{"formula": "Be", "share_of_atoms": 0.769}, {"formula": "FeBe2", "space_group": "P6_3/mmc", "share_of_atoms": 0.231, "formation_energy_eV_per_atom": -0.233, "structure_is_from": "the Materials Project"}], "energy_above_that_mixture_meV_per_atom": 45}, "measured": ["Measured: density 2.446 g/cm³ (X-ray density)."], "notes_on_the_results": {"notes": ["The relaxed crystal is itself among the listed phases, one from the Materials Project, and the Materials Project or the COD lists a sample in its space group."]}, "run_times": {"relaxation_and_ground_state": ["r²SCAN single point, 6 runs (13 atoms): from 8 s (96 k-points, spin-polarised) to 16 s (640 k-points, spin-polarised, light settings) on 4 vCPUs (AMD EPYC), summing to 79 s.", "r²SCAN single point, 11 runs (spin-polarised): from 8 s (26 atoms, 250 k-points, light settings) to 19 s (52 atoms, 6×6×6 k-mesh) on 16 vCPUs (AMD EPYC), summing to 2.2 min.", "r²SCAN relaxation, 6 runs (spin-polarised): from 10 s (13 atoms, 360 k-points, 7 steps) to 18 s (52 atoms, 96 k-points, 5 steps) on 16 vCPUs (AMD EPYC), summing to 88 s.", "r²SCAN single point with band energies (52 atoms, 6×6×6 k-mesh, bands at 59 k-points, spin-polarised): 31 s on 16 vCPUs (AMD EPYC).", "Together these used 72 vCPU-minutes."]}}